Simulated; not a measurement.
{"formula": "MnPdO4", "space_group": "C2/m", "property": "relaxed structure and formation energy", "method": {"name": "r²SCAN+U+rVV10 (U = 1.7 eV on Mn)", "program": "dft", "known_error": "On oxides and halides with a U in our tests, it missed measured formation enthalpies by 0.03 eV per atom and volumes by 2% on average. Its competing phases and elements may have used any of our builds. Put on one zero, their energies agreed within 0.13 meV per atom in nine of ten, but about one magnetic run in fifty ended in another state."}, "notes": ["A learned potential took the relaxation's first steps, and DFT finished it. No distortion of lower symmetry was looked for, except any that an order of spins or orbitals brings, so the crystal may be unstable against one.", "The hull is built from a list of measured and predicted phases of these elements, in the same method. Most of those were relaxed by a learned potential and then loosely by DFT, which in a few left the potential's cell as it was.", "The energies of the metals with a U, and of O₂, F₂ and Cl₂, each have a shift that is fitted to measured formation enthalpies.", "A label such as O1 counts that element's sites, in the structure's order.", "The formation energy is relative to Mn's fitted energy, fcc Pd (ferromagnetic in r²SCAN+rVV10, unlike the real metal; the moments lower that metal by about 10 meV per Pd atom) and O₂'s fitted energy.", "Our list of phases has no other structure of this formula, so none was compared.", "Its gap is called direct or indirect in the zone of the magnetic cell, which is twice as large as the crystal's primitive cell and folds its bands.", "In our tests on oxides, the gap in r²SCAN with a U missed measured ones by 0.5 eV on average, and was about as often too wide as too narrow.", "r²SCAN+U+rVV10 can choose the wrong magnetic order, or give one to a crystal that really has none."], "structure": {"cell": {"a": 10.031, "b": 2.944, "c": 5.13, "beta": 120.54}, "sites": [["Mn", "2a", 0, 0, 0], ["Pd", "2d", 0, 0.5, 0.5], ["O", "4i", 0.1129, 0, 0.7926], ["O", "4i", 0.3896, 0, 0.7354]], "relaxed_in": "r²SCAN+U+rVV10 (U = 1.7 eV on Mn)", "before_relaxation": {"source": "a calculated one from the Alexandria database", "space_group": "C2/m", "cell": {"a": 11.21, "b": 3.011, "c": 5.228, "beta": 117.36}, "sites": [["Mn", "2a", 0, 0, 0], ["Pd", "2d", 0, 0.5, 0.5], ["O", "4i", 0.0994, 0, 0.7761], ["O", "4i", 0.403, 0, 0.7488]]}}, "values": {"formation_energy_eV_per_atom": -1.119, "energy_above_hull_meV_per_atom": 76, "band_gap_eV": 1.52, "gap_is_direct": false, "least_direct_gap_eV": 1.62, "density_g_per_cm3": 5.74, "volume_Å3_per_atom": 10.87, "magnetic_order": "antiferromagnetic", "kind_of_order_is_decided_in_this_method": true, "net_moment_μB_per_formula_unit": 0.0, "dimensions_of_bonding": 2, "is_polar": false, "nearest_neighbours_Å": {"Mn–O": 1.91, "Pd–O": 1.99}, "neighbours": {"Mn": "6 O (2 at 1.91 and 4 at 1.93 Å) [MnO₆ octahedron, angles 80 to 100°]", "Pd": "6 O (4 at 1.99 and 2 at 2.01 Å) [PdO₆ octahedron, angles 80 to 100°]", "O1": "1 Mn at 1.91 Å and 2 Pd at 1.99 Å", "O2": "2 Mn at 1.93 Å and 1 Pd at 2.01 Å"}, "shortest_distances_of_other_pairs_Å": {"Mn–Mn": 2.94, "Pd–Pd": 2.94, "Mn–Pd": 2.96}, "lowest_mixture_of_other_formulas": [{"formula": "MnO2", "space_group": "P4_2/mnm", "share_of_atoms": 0.5, "formation_energy_eV_per_atom": -1.849, "structure_is_from": "the Materials Project"}, {"formula": "PdO2", "space_group": "Pnnm", "share_of_atoms": 0.5, "formation_energy_eV_per_atom": -0.541, "structure_is_by_analogy": true}], "energy_above_that_mixture_meV_per_atom": 76}, "notes_on_the_results": {"notes": ["Through its 6 O, Mn shares edges with 2 Mn and 4 Pd. Through its 6 O, Pd shares edges with 4 Mn and 2 Pd.", "The strongest bonds, judged by their lengths, form layers, and the shortest contact between those is O–O at 2.88 Å.", "Occupations of the d shells' natural orbitals, out of 1 for each spin, with U = 1.7 eV on Mn: Mn, majority 0.99 × 3, 0.53, 0.51 and minority 0.32, 0.31, 0.11, 0.10 × 2."]}, "run_times": {"relaxation_and_ground_state": ["The learned potential PET-OMat, first guess at the structure, which DFT may not use (6 atoms): 7 s on 4 vCPUs (Intel Xeon).", "r²SCAN+U+rVV10 single point, 12 runs: from 5 s (6 atoms, 96 k-points, light settings) to 14 s (6 atoms, 270 k-points, spin-polarised, light settings) on 4 vCPUs (AMD EPYC), summing to 2.1 min.", "r²SCAN+U+rVV10 single point, 4 runs (spin-polarised, light settings): from 8 s (24 atoms, 36 k-points) to 11 s (12 atoms, 135 k-points) on 16 vCPUs (AMD EPYC), summing to 35 s.", "r²SCAN+U+rVV10 relaxation, 5 runs (spin-polarised): from 8 s (6 atoms, 135 k-points, 9 steps) to 24 s (12 atoms, 384 k-points, 4 steps) on 16 vCPUs (AMD EPYC), summing to 62 s.", "r²SCAN+U+rVV10 single point with band energies, 3 runs (12 atoms, 384 k-points, spin-polarised): from 10 s (bands at 17 k-points) to 18 s (bands at 22 k-points) on 16 vCPUs (AMD EPYC), summing to 44 s.", "Together these used 46 vCPU-minutes."]}}